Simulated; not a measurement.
{"formula": "Li3Tl3CdBr8", "space_group": "R-3m", "property": "spin–orbit splittings at the band edges", "method": {"name": "r²SCAN with spin–orbit coupling", "program": "dft", "known_error": "In our tests on 11 semiconductors with no atom heavier than tellurium, r²SCAN's split-off energies were typically 5% under the measured ones (in Carrier and Wei, arXiv:cond-mat/0403409), while its gaps are usually too narrow, and its spin splittings have had only one test against measurement (Sakano et al., arXiv:1205.3005)."}, "notes": ["The bands, and so the gap, were made self-consistent with spin–orbit coupling, with no atom moved.", "The crystal has an inversion, which with time reversal keeps every level twofold, so no band's spins are split.", "Coordinates of k are in the reciprocal axes of the conventional cell.", "The remaining notes are on the crystal's structure and ground state.", "Without spin–orbit coupling, the gap in r²SCAN+rVV10 of a halide of Tl or Pb is typically about 10% too narrow.", "With spin–orbit coupling a gap in r²SCAN+rVV10 is usually too narrow, so it needn't be nearer the real one than the gap without."], "structure": {"cell": {"a": 8.032, "c": 22.887}, "sites": [["Li", "9d", 0.5, 0, 0.5], ["Tl", "9e", 0.5, 0, 0], ["Cd", "3b", 0, 0, 0.5], ["Br", "6c", 0, 0, 0.2319], ["Br", "18h", 0.1648, 0.8352, 0.1004]], "relaxed_in": "r²SCAN+rVV10", "starting_structure": "a calculated one from the Alexandria database"}, "values": {"r²SCAN_gap_without_the_coupling_eV": 2.34, "r²SCAN_gap_with_the_coupling_eV": 2.17, "valence_top_at": "zone-boundary point k = (0, 0, 1.5)", "conduction_bottom_at": "Γ", "valence_spin_splitting_meV": 0, "valence_spin_splitting_coefficient_α_eV_Å": 0, "conduction_spin_splitting_meV": 0, "conduction_spin_splitting_coefficient_α_eV_Å": 0}, "ground_state": {"method": "r²SCAN+rVV10", "program": "dft", "energy_above_hull_meV_per_atom": 44, "magnetic_order": "none"}, "notes_on_the_results": {"notes": ["Without the coupling, neither edge is a threefold level that lies clear of the other bands, so no split-off energy is given."]}, "run_times": {"this_property": ["r²SCAN single point, 2 runs (15 atoms): 6 s (25 k-points) and 23 s (108 k-points) on 4 vCPUs.", "r²SCAN single point with band energies (15 atoms, 25 k-points, bands at 36 k-points): 4 s on 16 vCPUs (AMD EPYC).", "r²SCAN single point with band energies (15 atoms, 25 k-points, bands at 24 k-points): 20 s on 4 vCPUs (Intel Xeon).", "r²SCAN+SOC single point with band energies (15 atoms, 25 k-points, with a search for the band edges over many further k-points): 11 s on 16 vCPUs (Intel Xeon).", "Together these used 7.3 vCPU-minutes."]}}